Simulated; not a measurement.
{"fragment": "H", "formula": "H", "covered_by": "CN*, 4 in the cell, or 4.3 a nm²", "face": "NiAl(110)", "about": "Part of a network of reactions for the thermal atomic layer deposition of NiAl on itself. The slab was cut from the crystal at rev-vdW-DF2's lattice (a = 2.881 Å), and is 6.2 Å thick, with its lowest 50% of atoms held and Al and Ni outermost. In rev-vdW-DF2 it had the lowest surface energy of 8 endings of 5 low-index faces that aren't polar, each in its smallest cell, at chemical potentials midway between those of the film's equilibria with its two neighbouring solids. In rev-vdW-DF2's tests of this slab with Cl, CO and an adatom, a finer k-mesh than the energies' moved an energy of adsorption by up to 0.02 eV (1.2%), a wider cell (where the site was the same) by 0.01 eV (1.1%), and more held layers by 0.04 eV (2.9%), where the percentages are of those energies' mean size.", "method": "Plane-wave PAW DFT in our DFT code. rev-vdW-DF2 made the structures and vibrations, from starts that learned potentials proposed, and r²SCAN+rVV10, optB88-vdW and RPBE are single points on those structures. optB88-vdW is close kin to rev-vdW-DF2, so their agreement shows little. RPBE has no dispersion, so it binds large fragments too weakly, to the slab and to each other. A star marks what is adsorbed. Energies are electronic, with no zero-point energy unless they say so. PET-MAD ran with D3 dispersion. The slab is Al32Ni32, with its lowest 32 atoms held, in a cell of 0.94 nm² by 22.5 Å, with a dipole correction. Its k-mesh is 2×2 shifted for structures and 3×3 for energies, which are extrapolated from a Gaussian smearing of 0.2 eV. Each energy had a search for lower electronic states. rev-vdW-DF2's also tested for a magnet, and the other methods have spin only where it found one. In a bond or a structure the slab's atoms are marked (s) and the layer's (l), and z is from the slab's highest atom under the layer alone. Atoms count as bonded within 1.22 times the sum of their covalent radii plus 0.1 Å, and hollows of different stacking aren't told apart. Wavenumbers are with the slab held still, so by the reduced mass the stretch of a bond to one of its atoms is too low, by up to about half where that atom is much the lighter. The layer is held still too, so the stretch of a heavy atom's bond to one of its light atoms can be several times too low. The layer's copies are spectators, and whatever the equation names is added to them. Every structure has that same count, which stay whole on the slab but are arranged anew, and its energy is taken against the layer alone, as its own search arranged it, which needn't be the lowest way. What is added can squeeze the spectators into the rest of a small cell, which can cost more than on a wide face at this coverage. Only a metal atom that is added, bare or in a complex, may bond to spectators, and not if one of its ligands is their like. Any other bond to one counts as another species, and so as another step. Whether such a layer would form, or last at a process's temperature, isn't tested here.", "the_layer_alone_in_rev-vdW-DF2": {"copies_by_their_bonds": {"C to 1 Al and 2 Ni; N to 1 Al and 2 Ni": 4}}, "known_errors": ["Against 9 binding energies of H, O and small molecules on Ru, Rh and Ir, derived from measurements, the mean absolute error was 0.33 eV (29% of the mean size) in rev-vdW-DF2, 0.49 (43%) in r²SCAN+rVV10, 0.33 (29%) in optB88-vdW and 0.29 (25%) in RPBE. In rev-vdW-DF2, all of them were too strong. RPBE's error is mostly that of NH₃ and two alkanes, which it binds too weakly or not at all. In rev-vdW-DF2, 7 differences between them of over 0.2 eV (0.61 on average) were 25% off, and 100% had the right sign. So rev-vdW-DF2 missed our pass mark (0.2 eV and 25%, with differences under 50% off and 85% right in sign). Trends between faces are barely tested. No measured case had a halogen, a precursor or a large ligand, or was on Mo or a compound.", "That check is of clean faces. Among spectators only two values were checked, water's binding among O on Ru and CO's barrier to burning among O on Rh (with 0.44 of a layer, against the measured 0.5), and the mean absolute error was 0.18 eV (20% of the mean size) in rev-vdW-DF2, 0.33 (37%) in r²SCAN+rVV10, 0.18 (21%) in optB88-vdW and 0.27 (30%) in RPBE. These are too few for a pass.", "A lower arrangement may exist. A fragment that is no step's reactant has seldom had such a start.", "Of 161 random states and tops on covered faces, a search twice as long from another seed found one lower by over 0.1 eV for 29 (18%), by 1.12 eV at most, and only a higher one for 25. It found one for 1 of the 2 that had none.", "In 14 random cases with no spin in the narrower cells, VASP's r²SCAN+rVV10 gave the saddles' heights over their two ends within 0.008 eV of this program's on average (1.0% of their mean size), and 0.04 eV at worst."], "search": "The learned potential PET-MAD relaxed 72 starts, and then 32 changes to the lowest. Some were set aside, as it bonded to a spectator (8 starts). Another learned potential relaxed the lowest again. DFT relaxed 5 of the proposed structures.", "reaction": "0.5 H2(g) → H*", "its_energy_eV": {"covered": {"rev-vdW-DF2": -0.24, "r²SCAN+rVV10": -0.38, "optB88-vdW": -0.21, "RPBE": -0.1, "range": "0.28 eV, 120% of their mean size (0.17 eV without RPBE)", "signs": "agree"}, "clean": {"rev-vdW-DF2": -0.31, "r²SCAN+rVV10": -0.45, "optB88-vdW": -0.25, "RPBE": -0.18}}, "rise_from_the_clean_face_eV": {"rev-vdW-DF2": 0.06, "r²SCAN+rVV10": 0.07, "optB88-vdW": 0.04, "RPBE": 0.07, "range": "0.03 eV, of values near zero (0.03 eV without RPBE)", "signs": "agree"}, "in_rev-vdW-DF2": {"bonded": "H to 1 Al and 2 Ni", "bonded_on_the_clean_face": "H to 1 Al and 2 Ni", "bonds_to_the_slab_Å": {"H1–Ni(s)": [1.69, 1.69], "H1–Al(s)": [1.94]}, "bader_charge_e": -0.41, "work_function_eV": {"the_layer_alone": 4.91, "with_it": 4.88}, "wavenumbers_cm-1": "588 1051 1166", "to_the_nearest_spectators_Å": ["H1–C(l) 2.93", "H1–C(l) 2.93", "H1–N(l) 3.14"], "structure_Å": "H1 0.00 0.00 0.85; Al(s) -1.41 0.99 -0.04; Ni(s) 1.03 0.91 -0.14; Ni(s) -0.51 -1.27 -0.15; C(l) 1.50 2.49 1.18; C(l) -1.85 -2.25 1.18; N(l) -2.52 1.79 1.41"}, "run_times": ["a search for a fragment's layers with the learned potential PET-MAD (96 atoms): 3,418 s on 16 vCPUs (AMD EPYC).", "anneals by molecular dynamics, and relaxations with a learned potential, and not DFT (72 atoms): 94 s on one shared H100.", "relaxations with a learned potential, and not DFT, 2 runs (72 to 73 atoms): 1 to 2 s each on one shared H100.", "rev-vdW-DF2 relaxation of a slab in our DFT code, 10 runs (72 to 73 atoms): 28 to 103 s each on 16 vCPUs (AMD EPYC, Intel Xeon).", "rev-vdW-DF2 single point on a slab in our DFT code, with a search for lower electronic states, 3 runs (72 to 73 atoms): 22 to 213 s each on 16 vCPUs (AMD EPYC, Intel Xeon).", "a search for a fragment's poses with the learned potential PET-MAD (65 atoms): 31 s on 16 vCPUs (AMD EPYC).", "a search for a fragment's poses among spectators with the learned potential PET-MAD (73 atoms): 204 s on 16 vCPUs (Intel Xeon).", "r²SCAN+rVV10 single point on a slab in our DFT code, with a search for lower electronic states, 2 runs (72 to 73 atoms): 76 to 258 s each on 16 vCPUs (AMD EPYC, Intel Xeon).", "optB88-vdW single point on a slab in our DFT code, with a search for lower electronic states, 2 runs (72 to 73 atoms): 25 to 113 s each on 16 vCPUs (AMD EPYC, Intel Xeon).", "RPBE single point on a slab in our DFT code, with a search for lower electronic states, 2 runs (72 to 73 atoms): 20 to 21 s each on 16 vCPUs (AMD EPYC).", "rev-vdW-DF2 force constants of an adsorbate by finite differences in our DFT code (73 atoms): 44 s on 16 vCPUs (AMD EPYC)."]}